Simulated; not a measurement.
{"formula": "Rb2SnBr6", "space_group": "Fm-3m", "property": "relaxed structure and ground state", "method": {"name": "B3LYP", "program": "dft", "in_general": "The crystal is relaxed with density functional theory in a plane-wave PAW code, using B3LYP, a hybrid functional that was fitted to molecules, with a fifth of exact exchange, with spin. DFT starts from a learned potential's guess (PET-MAD or PET-OMat) where that lies near the starting structure, and from the starting structure too where the guess goes far. A few collinear magnetic orders are tried wherever a moment survives, and the relaxation keeps the starting symmetry unless such an order lowers it. All this is at 0 K, for perfectly ordered crystals, without zero-point energy, spin–orbit coupling, a Hubbard U or long-range dispersion forces. Here r²SCAN relaxes each crystal first and searches its magnetic orders. B3LYP then relaxes it again on a coarser k-mesh, and its energy is corrected to the usual mesh by the change that r²SCAN shows between the two. In HSE06, where we tested it, that leaves an error of about 2 meV per atom in an insulator, and up to 20 in a metal. Where both functionals give a crystal no moments and a gap of over 0.15 eV, and r²SCAN shows that the coarser mesh displaces its structure, that is corrected in the same way."}, "values": {"volume_Å3_per_atom": 38.51, "density_g_per_cm3": 3.68, "formation_energy_eV_per_atom": -1.317, "band_gap_eV": 2.69, "least_direct_gap_eV": 2.69, "magnetic_order": "none"}, "structure": {"cell": {"a": 11.151}, "sites": [["Rb", "8c", 0.25, 0.25, 0.25], ["Sn", "4a", 0, 0, 0], ["Br", "24e", 0.2379, 0, 0]], "relaxed_in": "B3LYP", "starting_structure": "a calculated one from the Materials Project", "before_relaxation": {"space_group": "Fm-3m", "cell": {"a": 10.782}, "sites": [["Rb", "8c", 0.25, 0.25, 0.25], ["Sn", "4a", 0, 0, 0], ["Br", "24e", 0.2432, 0, 0]]}}, "notes_on_the_results": {"notes": ["Relaxed Rb₂SnBr₆: space group Fm-3m, 9 atoms in the primitive cell, 38.51 Å³ per atom, 3.68 g/cm³", "Neighbours: Rb has 12 Br at 3.94 Å [RbBr₁₂ cuboctahedron]. Sn has 6 Br at 2.65 Å [SnBr₆ octahedron]. Br has 1 Sn at 2.65 Å and 4 Rb at 3.94 Å.", "Formation energy: −1.317 eV per atom, from bcc Rb (space group Im-3m), grey Sn (space group Fd-3m) and solid Br₂ (space group Cmce).", "Magnetism: no moments.", "r²SCAN had relaxed the crystal to 34.62 Å³ per atom.", "Band gap (B3LYP): 2.69 eV, direct, at Γ. On this structure r²SCAN's gap is 1.78 eV, and direct."]}, "run_times": {"this_calculation": ["r²SCAN single point, 4 runs (9 atoms): from 3 s (16 k-points) to 16 s (3×3×3 k-mesh, spin-polarised) on 4 vCPUs, summing to 37 s.", "r²SCAN relaxation (9 atoms, 3×3×3 k-mesh, 5 steps): 4 s on 4 vCPUs (Intel Xeon 6975P-C).", "B3LYP relaxation (9 atoms, 16 k-points, 5 steps): 20 s on 16 vCPUs (AMD EPYC).", "r²SCAN single point with band energies, 2 runs (9 atoms, 3×3×3 k-mesh): 6 s (bands at 2 k-points) and 7 s (bands at 20 k-points) on 4 vCPUs (AMD EPYC).", "B3LYP single point (9 atoms, 3×3×3 k-mesh): 9 s on 16 vCPUs (Intel Xeon).", "Together these used 11 vCPU-minutes."]}}